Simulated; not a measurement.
{"formula": "HfPd7Ge2", "space_group": "I4/mmm", "property": "relaxed structure and formation energy", "method": {"name": "r²SCAN", "program": "dft", "known_error": "On alloys and other crystals with few anions or none in our tests, it missed measured formation enthalpies by 0.05 eV per atom and volumes by 1.5% on average. Its competing phases and elements may have used any of our builds. Put on one zero, their energies agreed within 0.13 meV per atom in nine of ten, but about one magnetic run in fifty ended in another state."}, "notes": ["A learned potential took the relaxation's first steps, and DFT finished it. No distortion of lower symmetry was looked for, except any that an order of spins or orbitals brings, so the crystal may be unstable against one.", "The values with spin–orbit coupling rest on a further run, with no atom moved. All the others leave it out.", "The hull is built from a list of measured and predicted phases of these elements, in the same method. Most of those were relaxed by a learned potential and then loosely by DFT, which in a few left the potential's cell as it was.", "In our tests the cohesive energies of 22 transition metals missed by 0.4 eV per atom on average, and a compound carries its elements' errors in proportion.", "The states at the Fermi level are averaged over about 0.1 eV.", "A label such as Pd1 counts that element's sites, in the structure's order.", "The formation energy is relative to hcp Hf, fcc Pd (ferromagnetic in r²SCAN, unlike the real metal; the moments lower that metal by about 10 meV per Pd atom) and diamond Ge.", "Our list of phases has no other structure of this formula, so none was compared."], "structure": {"cell": {"a": 4.01, "c": 20.079}, "sites": [["Hf", "2a", 0, 0, 0], ["Pd", "2b", 0, 0, 0.5], ["Pd", "4d", 0, 0.5, 0.25], ["Pd", "8g", 0, 0.5, 0.099], ["Ge", "4e", 0, 0, 0.3262]], "relaxed_in": "r²SCAN", "before_relaxation": {"source": "a calculated one from the Alexandria database", "space_group": "I4/mmm", "cell": {"a": 4.041, "c": 20.269}, "sites": [["Hf", "2a", 0, 0, 0], ["Pd", "2b", 0, 0, 0.5], ["Pd", "4d", 0, 0.5, 0.25], ["Pd", "8g", 0, 0.5, 0.0988], ["Ge", "4e", 0, 0, 0.326]]}}, "values": {"formation_energy_eV_per_atom": -0.644, "energy_above_hull_meV_per_atom": 31, "cohesive_energy_eV_per_atom": 4.93, "band_gap_eV": 0.0, "states_at_fermi_level_per_eV_per_atom": 0.21, "unenhanced_sommerfeld_coefficient_mJ_per_K2_per_mol_of_atoms": 0.5, "density_g_per_cm3": 10.99, "volume_Å3_per_atom": 16.14, "magnetic_order": "none", "formation_energy_with_spin_orbit_eV_per_atom": -0.641, "band_gap_with_spin_orbit_eV": 0.0, "states_at_fermi_level_with_spin_orbit_per_eV_per_atom": 0.21, "dimensions_of_bonding": 3, "is_polar": false, "nearest_neighbours_Å": {"Pd–Ge": 2.51, "Hf–Pd": 2.82, "Pd–Pd": 2.82}, "neighbours": {"Hf": "12 Pd (8 at 2.82 and 4 at 2.84 Å) [cuboctahedron]", "Pd1": "8 Pd at 2.82 Å and 4 Hf at 2.84 Å [cuboctahedron]", "Pd2": "4 Ge at 2.52 Å and 6 Pd (4 at 2.84 and 2 at 3.03 Å)", "Pd3": "2 Ge at 2.51 Å (106° apart), 2 Hf at 2.82 Å and 7 Pd (2 at 2.82, 4 at 2.84 and 1 at 3.03 Å)", "Ge": "8 Pd (4 at 2.51 and 4 at 2.52 Å) [cube]"}, "lowest_mixture_of_other_formulas": [{"formula": "HfPd5Ge", "space_group": "P4/mmm", "share_of_atoms": 0.7, "formation_energy_eV_per_atom": -0.74, "structure_is_from": "Alexandria"}, {"formula": "Pd2Ge", "space_group": "P-62m", "share_of_atoms": 0.3, "formation_energy_eV_per_atom": -0.522, "structure_is_from": "the Materials Project"}], "energy_above_that_mixture_meV_per_atom": 31}, "notes_on_the_results": {"notes": ["No lower state came from starting with parallel spins.", "Its electrons could fill whole bands, but these overlap the next by at least 1.44 eV."]}, "run_times": {"relaxation_and_ground_state": ["The learned potential PET-MAD, first guess at the structure, which DFT may not use (10 atoms): 11 s on 4 vCPUs (AMD EPYC).", "r²SCAN single point, 5 runs (10 atoms): from 11 s (243 k-points, light settings) to 20 s (576 k-points) on 4 vCPUs (AMD EPYC), summing to 78 s.", "r²SCAN relaxation, 2 runs (10 atoms): 10 s (256 k-points, 6 steps) and 11 s (576 k-points, 4 steps) on 16 vCPUs (AMD EPYC).", "r²SCAN single point with band energies (10 atoms, 288 k-points, bands at 157 k-points): 14 s on 16 vCPUs (AMD EPYC).", "r²SCAN single point with density of states (10 atoms, 147 k-points, 1,176-point k-mesh for the density of states): 24 s on 4 vCPUs (AMD EPYC).", "r²SCAN+SOC single point with density of states (10 atoms, 147 k-points, 1,176-point k-mesh for the density of states): 31 s on 16 vCPUs (AMD EPYC).", "Together these used 25 vCPU-minutes."]}}